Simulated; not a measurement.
{"property": "XPS core-level shifts at a defect", "host": "hafnon, HfSiO₄", "formula": "HfSiO4", "space_group": "I4_1/amd", "defect": "La on a site of Hf next to Ti on a site of Hf", "symbol": "La_Hf–Ti_Hf(-1)", "charge": -1, "series": ["Core-level shifts of Ti in hafnon, HfSiO₄", "Core-level shifts of the host's atoms around a guest on a site of Hf next to Ti on a site of Hf in hafnon, HfSiO₄"], "method": "Every value is calculated by DFT, and not measured, in the plane-wave PAW program VASP 6.6.1. The cell has 180 sites, on a lattice from r²SCAN in our DFT code, with one mean-value k-point, a cutoff of 410 eV and the PAW files Hf_sv_GW, La, O, Si_GW and Ti_sv. The start is the lowest state of this charge in an earlier search of many sites, shapes and spins, in r²SCAN and HSE06. Its relaxation is in the meta-GGA r²SCAN, as a closed shell. That state's bonds, charges and core levels are used to choose at most three atoms, within 5.5 Å of the defect. On that structure, r²SCAN, the screened hybrid HSE06 and the GGA PBEsol give each one's binding energy as the difference of two total energies (ΔSCF), without and with a whole core hole. Its electron leaves the cell, the valence electrons relax, and the atoms and the other core electrons are held. The hole has no spin, and there is no spin–orbit coupling. Such an energy holds a constant of the PAW file, so only its shift is given, from a reference in the same supercell. Our own code aligns each cell with the perfect one by its far atoms' core levels, and takes out the potential of a charged defect's images, as Kumagai and Oba's point charges (Phys. Rev. B 89, 195205) in the crystal's calculated static permittivity. Bader charges are from critic2, with the smooth valence density summed in the whole density's basins, so they can differ from all-electron ones. The warm-ups start from neutral atoms' density, which in a charged cell draws a harmless warning from VASP's mixer (BRMIX).", "definitions": "A positive shift is to a higher binding energy. It's that between two peaks of one sample, with one Fermi level, in the limit of few defects. A defect that moves the Fermi level also moves all the peaks together, which isn't counted. A charged defect's own potential is counted, with no screening by free carriers or by a nearby defect of the other sign. The initial-state part is from the Kohn–Sham core level in the ground state, and the screening part is the rest, which is negative where the electrons screen the hole better than at the reference. The final state is the one that an SCF with a closed shell reached, and there are no satellites, widths or intensities. Few atoms lie beside a dilute defect, so a shift doesn't show that its peak could be seen. A small v is a vacancy.", "lab_check": "This method missed its lab check, whose mark was a mean miss of 25%. On 36 shifts of a host's atom with one or two known bonds changed, r²SCAN's mean miss was 0.63 eV, or 56% of the measured shifts' mean size (59% in HSE06 and 52% in PBEsol). Of the 34 that were measured at 0.3 eV or more, it gave 33 the right sign and 1 almost no shift, but it gave the smaller shift of Si–H in silicon the wrong sign. All are lines of O, C, Si, Ge or As, so no metal's line was checked, and none was measured at a lone defect in a bulk crystal. They are of the same bond at a surface, at an interface or in a film, where its strain, screening and charge differ. Our shift was too large in 13 of the 14 where our defect was charged (mostly O–H), and too small in 15 of the 22 where it was neutral. On 6 shifts between two forms of a guest, mostly in heavily doped or implanted samples, r²SCAN's mean miss was 2.55 eV (89%), with every sign right. Most of that miss is from two shifts in SiO₂ between forms of opposite charge, which it made about 2.5 times too large.", "known_error": "In our tests in r²SCAN, a cell about twice as large moved 35 shifts at 16 charged defects by a mean 0.02 eV (1.5% of their mean size) and at most 0.08, and 12 shifts at 6 neutral ones by a mean 0.04 eV (6%) and at most 0.15, at a deep defect in silicon. A cutoff of 600 eV with harder PAW files for the light elements moved 20 shifts by a mean 0.01 eV (0.7%). Like atoms' core levels in the perfect cells differ by up to 0.04 eV, and mostly by under 0.01, so a shift of under 0.1 eV means little. Searching 61 defects again, with three times the random moves, found a lower state at 7 of their 183 stable charges (4%).", "notes": ["La's own line isn't given, as charge that falls into its 4f shell splits that line."], "lines": [{"line": "Ti 2p", "atom": "Ti1", "which": "the defect's own Ti", "neighbours_in_r²SCAN": "8 O at 1.96 to 2.69 Å", "Bader_charge_in_r²SCAN_e": 2.39, "against": "the line of Ti_Hf(0) in the same crystal", "shift_eV": {"r²SCAN": -0.28, "PBEsol": -0.28}, "no_value": {"HSE06": "A run crashed, or passed its limit of time or memory."}, "agreement_between_methods": "The two methods agree on the sign. They span 0.00 eV, or 0% of their mean size.", "parts_in_r²SCAN_eV": {"initial_state": -0.35, "screening": 0.07}, "alignment_and_images_included_in_r²SCAN_eV": -0.18, "reference_sites_in_r²SCAN": [{"neighbours": "8 O at 2.04 to 2.23 Å", "Bader_charge_e": 2.4}]}, {"line": "O 1s", "atom": "O4", "which": "the O whose bonds the defect changes most, or one of several such, which is on or near a site of its own, 2.0 Å from the nearest part of the defect", "neighbours_in_r²SCAN": "1 Si at 1.62 Å, 1 Ti at 2.03 Å and 1 La at 2.34 Å", "Bader_charge_in_r²SCAN_e": -1.44, "against": "the line of O in the perfect crystal", "shift_eV": {"r²SCAN": -0.71, "HSE06": -0.67, "PBEsol": -0.69}, "agreement_between_methods": "The three methods agree on the sign. They span 0.04 eV, or 6% of their mean size.", "parts_in_r²SCAN_eV": {"initial_state": -0.47, "screening": -0.24}, "alignment_and_images_included_in_r²SCAN_eV": -0.22, "reference_sites_in_r²SCAN": [{"neighbours": "1 Si at 1.62 Å and 2 Hf at 2.12 to 2.26 Å", "Bader_charge_e": -1.48}]}, {"line": "O 1s", "atom": "O16", "which": "of the O at and around the defect, the one with the largest initial-state shift, which is on or near a site of its own, 2.7 Å from the nearest part of the defect", "neighbours_in_r²SCAN": "1 Si at 1.58 Å, 1 Hf at 1.98 Å and 1 Ti at 2.69 Å", "Bader_charge_in_r²SCAN_e": -1.47, "against": "the line of O in the perfect crystal", "shift_eV": {"r²SCAN": -0.93, "HSE06": -0.94, "PBEsol": -0.91}, "agreement_between_methods": "The three methods agree on the sign. They span 0.03 eV, or 3% of their mean size.", "parts_in_r²SCAN_eV": {"initial_state": -0.91, "screening": -0.02}, "alignment_and_images_included_in_r²SCAN_eV": -0.21, "reference_sites_in_r²SCAN": [{"neighbours": "1 Si at 1.62 Å and 2 Hf at 2.12 to 2.26 Å", "Bader_charge_e": -1.48}]}], "structure_in_r²SCAN": {"shape": "One Ti lies on an 8-fold site of Hf, with 8 O at 1.96 to 2.69 Å. One La lies on an 8-fold site of Hf, with 8 O at 2.31 to 2.48 Å. Those two atoms are 3.56 Å apart.", "largest_force_eV_per_Å": 0.03, "triplet_above_the_closed_shell_at_this_structure_and_k_point_eV": 3.67, "nearest_and_most_shifted_atoms": {"columns": "atom, x, y and z (Å from the defect's middle), Bader charge (e), and initial-state shift (eV; Hf 4f, O 1s and Ti 2p) from its own site in the perfect crystal, or for one of the defect's own atoms from its reference", "rows": ["Ti1 -1.594 -0.001 0.797 +2.39 -0.35", "La2 1.594 0.002 -0.797 +2.22 –", "O3 0.295 0.002 1.318 -1.43 -0.13", "O4 -0.734 -0.005 -1.044 -1.44 -0.47", "O5 -3.613 0.007 1.100 -1.45 -0.12", "O6 -1.651 -2.012 0.328 -1.44 -0.09", "O7 -1.650 2.012 0.326 -1.44 -0.08", "O8 -1.666 -1.215 2.627 -1.45 -0.17", "O9 -1.670 1.214 2.630 -1.45 -0.17", "O10 1.661 2.278 -0.421 -1.49 -0.75", "O11 1.677 -2.274 -0.417 -1.49 -0.76", "O12 3.901 0.014 -1.160 -1.49 -0.75", "O13 1.641 -1.293 -2.884 -1.50 -0.55", "O14 1.647 1.295 -2.885 -1.50 -0.55", "O15 2.902 -0.001 1.288 -1.50 -0.53", "O16 -3.104 0.006 -1.424 -1.47 -0.91", "Hf17 -4.980 0.013 -0.799 +2.72 -0.59"]}, "references": {"Ti_Hf(0)": "One Ti lies on an 8-fold site of Hf, with 8 O at 2.04 to 2.23 Å."}, "primitive_cell_Å": ["3.2906 3.2906 2.9854", "-3.2906 -3.2906 2.9854", "3.2906 -3.2906 -2.9854"], "supercell_matrix": [[3, 1, 1], [-1, 0, 2], [-2, -3, -2]], "nearest_image_Å": 13.7}, "run_times": ["r²SCAN relaxation in VASP, with core levels and a triplet's single point, 2 runs (180 atoms): 1,825 to 2,480 s each on 16 vCPUs (AMD EPYC).", "r²SCAN relaxation of the perfect cell in VASP, with core levels (180 atoms): 632 s on 16 vCPUs (AMD EPYC).", "r²SCAN single point in VASP, and its Bader charges in critic2, 3 runs (180 atoms): 389 to 571 s each on 16 vCPUs (AMD EPYC, Intel Xeon).", "r²SCAN single points without a core hole and with each, in VASP, from a semilocal warm-up, 3 runs (180 atoms): 1,181 to 1,842 s each on 16 vCPUs (AMD EPYC, Intel Xeon).", "HSE06 single point without a core hole, in VASP, from a semilocal warm-up, 3 runs (180 atoms): 2,839 to 3,436 s each on 16 vCPUs (AMD EPYC, Intel Xeon).", "HSE06 single point in VASP, with no result as it passed its time limit: 25,204 s on 16 vCPUs (Intel Xeon).", "HSE06 single point with a core hole, in VASP, from a semilocal warm-up, 4 runs (180 atoms): 2,060 to 16,563 s each on 16 vCPUs (AMD EPYC, Intel Xeon).", "PBEsol single points without a core hole and with each, in VASP, from a semilocal warm-up, 3 runs (180 atoms): 551 to 1,473 s each on 16 vCPUs (AMD EPYC).", "PBEsol single point without a core hole, in VASP, from a semilocal warm-up (180 atoms): 259 s on 16 vCPUs (AMD EPYC)."]}